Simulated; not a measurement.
{"formula": "La2Rh2Ir3B4", "space_group": "Fmmm", "property": "Mössbauer parameters", "of": {"nucleus": "193Ir"}, "method": {"name": "r²SCAN", "program": "dft", "known_error": "These runs use's own PAW data, which differ from the ground state's."}, "notes": ["Spin–orbit coupling is left out, which can move the gradients at and beside Ir. In our tests it moved some heavy elements' by next to nothing, and Bi's in Bi₂Se₃ by over half.", "Where the asymmetry is near 1, the signs and Vzz's axis say little."], "values": {"sites": {"Ir1": {"isomer_shift_mm_per_s": 0.46, "quadrupole_splitting_mm_per_s": -3.92, "Vzz_1e21_V_per_m2": -22.4, "asymmetry": 0.93, "Vzz_axis": "along c"}, "Ir2": {"isomer_shift_mm_per_s": 0.93, "quadrupole_splitting_mm_per_s": 2.73, "Vzz_1e21_V_per_m2": 17.5, "asymmetry": 0.24, "Vzz_axis": "along b"}}, "mean_isomer_shift_mm_per_s": 0.77}, "structure": {"cell": {"a": 5.523, "b": 10.11, "c": 11.336}, "sites": [["La", "8i", 0, 0, 0.3583], ["Rh", "8e", 0.25, 0.25, 0], ["Ir", "4a", 0, 0, 0], ["Ir", "8f", 0.25, 0.25, 0.25], ["B", "16m", 0, 0.1602, 0.131]], "relaxed_in": "r²SCAN", "starting_structure": "a calculated one from the Open Quantum Materials Database"}, "ground_state": {"method": "r²SCAN", "program": "dft", "energy_above_hull_meV_per_atom": 0, "magnetic_order": "none"}, "notes_on_the_results": {"notes": ["The parameters are for atoms at rest. Velocities are for the γ ray of 73 keV. The splitting has the sign of eQVzz, for the ground level's tabulated quadrupole moment Q of +751 mb (Stone, IAEA, INDC(NDS)-0833, 2021). A site's number counts its element's sites in the structure's order.", "By Löwdin's projections in the DFT code, Ir1's d orbitals hold 7.81 electrons, and dxy + dx²−y² − (dxz + dyz)/2 − dz² is +0.05, with z along the axis of Vzz; Ir2's d orbitals hold 7.79 electrons, and dxy + dx²−y² − (dxz + dyz)/2 − dz² is −0.30, with z along the axis of Vzz. These counts move charge from anions to cations, so they compare only between sites with like neighbours, and to about 0.03 electron. A positive imbalance makes Vzz more positive, but uneven p orbitals, which aren't counted, often outweigh it.", "The isomer shift is against Ir metal, from the density at the nucleus by a straight line that is fitted to the measured shifts of 7 sites. So few sites make the known error itself unsure, and five of them are complex ions, which we calculated in salts of our own choice."]}, "run_times": {"this_property": ["r²SCAN single point with electric field gradients (11 atoms, 1,372 k-points): 1.9 min on 4 vCPUs (Intel Xeon).", "r²SCAN single point with electric field gradients on a coarser k-mesh as a check (11 atoms, 640 k-points): 59 s on 4 vCPUs (Intel Xeon).", "r²SCAN single point (11 atoms, 640 k-points): 17 s on 16 vCPUs (AMD EPYC).", "Together these used 16 vCPU-minutes."]}}